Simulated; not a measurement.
{"series": "Light impurities in Ti₅Si₃, between the sites", "what_changes": "the guest", "about": "These values are gathered from the members' own records, and the series may have further members that aren't given here. A pair of members is compared in the methods that have both. The methods disagree on it if two put it in opposite orders, each by more than any stated margin, and it's otherwise too close to tell if one is within that margin. Signs are counted likewise. A percentage is null where the mean size is within the margin. Agreement between methods doesn't show that they're right.", "quantities": [{"quantity": "the static solution energy from the guest's element, in eV", "methods_and_checks": ["Calculated in VASP, in an ideal crystal, at r²SCAN's structures, which began from learned potentials' searches. The other methods are single points. We found no sound measurement for this sort of guest and host, so these values are unchecked."], "members": [{"member": "H", "note": "The guest's element is taken as H₂ gas.", "r²SCAN": -0.62, "r²SCAN+rVV10": -0.67, "PBEsol": -0.75, "RPBE": -0.38}, {"member": "He", "note": "The guest's element is taken as He gas.", "r²SCAN": 2.27, "r²SCAN+rVV10": 2.24, "PBEsol": 2.08, "RPBE": 2.39}, {"member": "B", "note": "The guest's element is taken as α-rhombohedral B.", "r²SCAN": -1.07, "r²SCAN+rVV10": -1.11, "PBEsol": -1.12, "RPBE": -1.0}, {"member": "C", "note": "The guest's element is taken as diamond, which is not its standard state.", "r²SCAN": -2.02, "r²SCAN+rVV10": -2.06, "PBEsol": -2.0, "RPBE": -1.81}, {"member": "N", "note": "The guest's element is taken as N₂ gas.", "r²SCAN": -3.88, "r²SCAN+rVV10": -4.07, "PBEsol": -4.06, "RPBE": -3.12}, {"member": "O", "note": "The guest's element is taken as O₂ gas.", "r²SCAN": -5.71, "r²SCAN+rVV10": -5.88, "PBEsol": -5.7, "RPBE": -4.84}, {"member": "F", "note": "The guest's element is taken as F₂ gas.", "r²SCAN": -4.25, "r²SCAN+rVV10": -4.37, "PBEsol": -3.94, "RPBE": -3.43}, {"member": "P", "note": "The guest's element is taken as P₂ gas, which is not its standard state.", "r²SCAN": -3.29, "r²SCAN+rVV10": -3.52, "PBEsol": -3.64, "RPBE": -2.8}, {"member": "S", "note": "The guest's element is taken as S₂ gas, which is not its standard state.", "r²SCAN": -3.74, "r²SCAN+rVV10": -3.97, "PBEsol": -4.12, "RPBE": -3.15}, {"member": "Cl", "note": "The guest's element is taken as Cl₂ gas.", "r²SCAN": -1.75, "r²SCAN+rVV10": -1.98, "PBEsol": -1.99, "RPBE": -1.04}, {"member": "Ar", "note": "The guest's element is taken as Ar gas.", "r²SCAN": 4.86, "r²SCAN+rVV10": 4.66, "PBEsol": 4.45, "RPBE": 5.38}, {"member": "Br", "note": "The guest's element is taken as Br₂ gas, which is not its standard state.", "r²SCAN": -0.23, "r²SCAN+rVV10": -0.47, "PBEsol": -0.63, "RPBE": 0.32}, {"member": "I", "note": "The guest's element is taken as I₂ gas, which is not its standard state.", "r²SCAN": 2.19, "r²SCAN+rVV10": 1.93, "PBEsol": 1.53, "RPBE": 2.44}], "agreement": {"margin": 0.03, "all methods": {"on_each_member's_sign": {"agree": 12, "disagree": 1}, "on_each_pair's_order": {"agree": 73, "disagree": 4, "too_close_to_tell": 1}}, "r²SCAN+rVV10 against r²SCAN": {"on_each_member's_sign": {"agree": 13, "disagree": 0}, "on_each_pair's_order": {"agree": 78, "disagree": 0}, "mean_difference": -0.156, "mean_absolute_difference_as_percent_of_the_mean_size": 5.7, "mean_absolute_difference_in_changes_between_members_as_percent_of_their_mean_size": 2.9}, "PBEsol against r²SCAN": {"on_each_member's_sign": {"agree": 13, "disagree": 0}, "on_each_pair's_order": {"agree": 74, "disagree": 3, "too_close_to_tell": 1}, "mean_difference": -0.204, "mean_absolute_difference_as_percent_of_the_mean_size": 9.3, "mean_absolute_difference_in_changes_between_members_as_percent_of_their_mean_size": 8.1}, "RPBE against r²SCAN": {"on_each_member's_sign": {"agree": 12, "disagree": 1}, "on_each_pair's_order": {"agree": 76, "disagree": 1, "too_close_to_tell": 1}, "mean_difference": 0.477, "mean_absolute_difference_as_percent_of_the_mean_size": 17.3, "mean_absolute_difference_in_changes_between_members_as_percent_of_their_mean_size": 9.2}}}, {"quantity": "the static migration barrier in the easiest direction, in eV", "methods_and_checks": [{"for": ["H"], "about": "Calculated in VASP, in an ideal crystal, at r²SCAN's structures, which began from learned potentials' searches. The other methods are single points. A check against measurements of hydrogen in compounds had too few cases for a verdict."}, {"for": ["He", "F", "P", "S", "Cl", "Ar", "Br", "I"], "about": "Calculated in VASP, in an ideal crystal, at r²SCAN's structures, which began from learned potentials' searches. The other methods are single points. We found no sound measurement for this sort of guest and host, so these values are unchecked."}, {"for": ["B", "C", "N", "O"], "about": "Calculated in VASP, in an ideal crystal, at r²SCAN's structures, which began from learned potentials' searches. The other methods are single points. A check against measurements of B, C, N or O in compounds had too few cases for a verdict."}], "members": [{"member": "H", "r²SCAN": 0.4, "r²SCAN+rVV10": 0.42, "PBEsol": 0.39, "RPBE": 0.3}, {"member": "He", "r²SCAN": 0.37, "r²SCAN+rVV10": 0.4, "PBEsol": 0.44, "RPBE": 0.33}, {"member": "B", "r²SCAN": 2.85, "r²SCAN+rVV10": 2.9, "PBEsol": 2.86, "RPBE": 2.73}, {"member": "C", "note": "Its own record lists a doubt.", "r²SCAN": 3.5, "r²SCAN+rVV10": 3.57, "PBEsol": 3.6, "RPBE": 3.27}, {"member": "N", "r²SCAN": 3.15, "r²SCAN+rVV10": 3.23, "PBEsol": 3.25, "RPBE": 2.83}, {"member": "O", "r²SCAN": 2.58, "r²SCAN+rVV10": 2.66, "PBEsol": 2.61, "RPBE": 2.23}, {"member": "F", "r²SCAN": 1.87, "r²SCAN+rVV10": 1.93, "PBEsol": 1.8, "RPBE": 1.57}, {"member": "P", "note": "Its own record lists a doubt.", "r²SCAN": 3.22, "r²SCAN+rVV10": 3.26, "PBEsol": 3.2, "RPBE": 3.03}, {"member": "S", "note": "Its own record lists a doubt.", "r²SCAN": 3.38, "r²SCAN+rVV10": 3.44, "PBEsol": 3.38, "RPBE": 3.1}, {"member": "Cl", "note": "Its own record lists a doubt.", "r²SCAN": 2.97, "r²SCAN+rVV10": 3.04, "PBEsol": 2.93, "RPBE": 2.62}, {"member": "Ar", "note": "Its own record lists a doubt.", "r²SCAN": 2.21, "r²SCAN+rVV10": 2.27, "PBEsol": 2.08, "RPBE": 1.88}, {"member": "Br", "note": "Its own record lists a doubt.", "r²SCAN": 2.81, "r²SCAN+rVV10": 2.86, "PBEsol": 2.75, "RPBE": 2.52}, {"member": "I", "note": "Its own record lists a doubt.", "r²SCAN": 2.39, "r²SCAN+rVV10": 2.42, "PBEsol": 2.36, "RPBE": 2.22}], "agreement": {"margin": 0.03, "all methods": {"on_each_member's_sign": {"agree": 13, "disagree": 0}, "on_each_pair's_order": {"agree": 74, "disagree": 2, "too_close_to_tell": 2}}, "r²SCAN+rVV10 against r²SCAN": {"on_each_member's_sign": {"agree": 13, "disagree": 0}, "on_each_pair's_order": {"agree": 76, "disagree": 0, "too_close_to_tell": 2}, "mean_difference": 0.0538, "mean_absolute_difference_as_percent_of_the_mean_size": 2.2, "mean_absolute_difference_in_changes_between_members_as_percent_of_their_mean_size": 2.1}, "PBEsol against r²SCAN": {"on_each_member's_sign": {"agree": 13, "disagree": 0}, "on_each_pair's_order": {"agree": 76, "disagree": 1, "too_close_to_tell": 1}, "mean_difference": -0.00385, "mean_absolute_difference_as_percent_of_the_mean_size": 2.1, "mean_absolute_difference_in_changes_between_members_as_percent_of_their_mean_size": 7.1}, "RPBE against r²SCAN": {"on_each_member's_sign": {"agree": 13, "disagree": 0}, "on_each_pair's_order": {"agree": 75, "disagree": 1, "too_close_to_tell": 2}, "mean_difference": -0.236, "mean_absolute_difference_as_percent_of_the_mean_size": 9.7, "mean_absolute_difference_in_changes_between_members_as_percent_of_their_mean_size": 10.8}}}, {"quantity": "log₁₀ of a lone interstitial's diffusivity in m²/s, in the fastest direction at 400 °C, by transition-state theory with the guest's own vibrations", "methods_and_checks": [{"for": ["H"], "about": "Calculated in VASP, in an ideal crystal, at r²SCAN's structures, which began from learned potentials' searches. The other methods are single points. A check against measurements of hydrogen in compounds had too few cases for a verdict."}, {"for": ["He", "F", "P", "S", "Cl", "Ar", "Br", "I"], "about": "Calculated in VASP, in an ideal crystal, at r²SCAN's structures, which began from learned potentials' searches. The other methods are single points. We found no sound measurement for this sort of guest and host, so these values are unchecked."}, {"for": ["B", "C", "N", "O"], "about": "Calculated in VASP, in an ideal crystal, at r²SCAN's structures, which began from learned potentials' searches. The other methods are single points. A check against measurements of B, C, N or O in compounds had too few cases for a verdict."}], "members": [{"member": "H", "r²SCAN": -9.7, "r²SCAN+rVV10": -9.8, "PBEsol": -9.6, "RPBE": -9.0}, {"member": "He", "r²SCAN": -7.3, "r²SCAN+rVV10": -7.5, "PBEsol": -7.8, "RPBE": -7.0}, {"member": "B", "r²SCAN": -26.9, "r²SCAN+rVV10": -27.2, "PBEsol": -26.9, "RPBE": -26.0}, {"member": "C", "note": "Its own record lists a doubt.", "r²SCAN": -32.3, "r²SCAN+rVV10": -32.8, "PBEsol": -33.0, "RPBE": -30.6}, {"member": "N", "r²SCAN": -29.9, "r²SCAN+rVV10": -30.5, "PBEsol": -30.6, "RPBE": -27.5}, {"member": "O", "r²SCAN": -25.8, "r²SCAN+rVV10": -26.4, "PBEsol": -26.0, "RPBE": -23.2}, {"member": "F", "r²SCAN": -20.7, "r²SCAN+rVV10": -21.1, "PBEsol": -20.2, "RPBE": -18.5}, {"member": "P", "note": "Its own record lists a doubt.", "r²SCAN": -30.2, "r²SCAN+rVV10": -30.5, "PBEsol": -30.1, "RPBE": -28.8}, {"member": "S", "note": "Its own record lists a doubt.", "r²SCAN": -31.6, "r²SCAN+rVV10": -32.0, "PBEsol": -31.5, "RPBE": -29.5}, {"member": "Cl", "note": "Its own record lists a doubt.", "r²SCAN": -28.7, "r²SCAN+rVV10": -29.2, "PBEsol": -28.4, "RPBE": -26.1}, {"member": "Ar", "note": "Its own record lists a doubt.", "r²SCAN": -23.4, "r²SCAN+rVV10": -23.8, "PBEsol": -22.4, "RPBE": -20.9}, {"member": "Br", "note": "Its own record lists a doubt.", "r²SCAN": -27.6, "r²SCAN+rVV10": -28.0, "PBEsol": -27.1, "RPBE": -25.4}, {"member": "I", "note": "Its own record lists a doubt.", "r²SCAN": -24.4, "r²SCAN+rVV10": -24.7, "PBEsol": -24.2, "RPBE": -23.2}], "agreement": {"margin": 0.3, "all methods": {"on_each_member's_sign": {"agree": 13, "disagree": 0}, "on_each_pair's_order": {"agree": 74, "disagree": 2, "too_close_to_tell": 2}}, "r²SCAN+rVV10 against r²SCAN": {"on_each_member's_sign": {"agree": 13, "disagree": 0}, "on_each_pair's_order": {"agree": 77, "disagree": 0, "too_close_to_tell": 1}, "mean_difference": -0.385, "mean_absolute_difference_as_percent_of_the_mean_size": 1.6, "mean_absolute_difference_in_changes_between_members_as_percent_of_their_mean_size": 2.0}, "PBEsol against r²SCAN": {"on_each_member's_sign": {"agree": 13, "disagree": 0}, "on_each_pair's_order": {"agree": 76, "disagree": 0, "too_close_to_tell": 2}, "mean_difference": 0.0538, "mean_absolute_difference_as_percent_of_the_mean_size": 1.5, "mean_absolute_difference_in_changes_between_members_as_percent_of_their_mean_size": 6.8}, "RPBE against r²SCAN": {"on_each_member's_sign": {"agree": 13, "disagree": 0}, "on_each_pair's_order": {"agree": 74, "disagree": 1, "too_close_to_tell": 3}, "mean_difference": 1.75, "mean_absolute_difference_as_percent_of_the_mean_size": 7.2, "mean_absolute_difference_in_changes_between_members_as_percent_of_their_mean_size": 10.8}}}]}